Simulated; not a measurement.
{"formula": "Be3Mn4Si3O12S", "space_group": "P-43n", "property": "the elastic constants, and the bulk, shear and Young's moduli", "method": {"name": "small strains, starting from the crystal as relaxed in optB86b-vdW", "program": "VASP 6.6.1", "run_in": "optB86b-vdW", "as_run": ["VASP strained the relaxed crystal, in optB86b-vdW."], "in_general": "The cell is strained slightly along each independent direction, its atoms are relaxed, and the elastic constants are read from the stresses, in the ground state's own method and magnetic order. The moduli are Hill's means for a dense polycrystal at 0 K. They say how a perfect crystal gives at first, and nothing of when it yields or breaks. Our DFT code, VASP or ABINIT gives the forces and stresses, and our own scripts fit the constants to them. Outside our DFT code they also relax the atoms, and they correct VASP's stress for its cutoff."}, "notes": ["VASP strained the relaxed crystal, in optB86b-vdW."], "structure": {"cell": {"a": 8.263}, "sites": [["Be", "6c", 0.25, 0.5, 0], ["Mn", "8e", 0.1664, 0.1664, 0.1664], ["Si", "6d", 0.25, 0, 0.5], ["O", "24i", 0.0881, 0.3602, 0.6395], ["S", "2a", 0, 0, 0]], "relaxed_in": "optB86b-vdW", "starting_structure": "a calculated one from the Materials Project"}, "values": {"bulk_modulus_in_GPa": 116, "shear_modulus_in_GPa": 42, "Young's_modulus_in_GPa": 112}, "notes_on_the_results": {"notes": ["Elastic constants in GPa (atoms relaxed under strains of about 1%, averaged over magnetic domains): C₁₁ = 158, C₁₂ = 95.0, C₄₄ = 50.6.", "A polycrystal, by Hill's mean: bulk modulus 116 GPa, shear modulus 41.9 GPa, Young's modulus 112 GPa, Poisson's ratio 0.34."]}, "run_times": {"this_calculation": ["The learned potential PET-OMat, finite-difference Hessian to precondition DFT's relaxation, 5 runs (46 atoms): 18 to 31 s each on 4 vCPUs (AMD EPYC), summing to 2.1 min.", "VASP, optB86b-vdW relaxation in a fixed cell for the elastic constants, 5 runs (46 atoms, 36 k-points, spin-polarised): from 12 min (1 step) to 43 min (4 steps) on 32 vCPUs, summing to 2.3 h.", "Together these used 75 vCPU-hours."]}}